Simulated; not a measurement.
{"material": "amorphous HfO₂", "defect": "interstitial H", "method": "These results are calculated by density functional theory, in the hybrid HSE06 unless a key names another functional. The film is modelled by 6 periodic cells, with no surface, which were chosen from 12 for a low energy and a wide gap. First the learned potential PET-MAD-S 1.6 quenched them from the melt at about 70 K/ps, with springs to keep hot anions from pairing. r²SCAN then aged each by keeping whichever of over 100 local disturbances lowered it, and r²SCAN+rVV10 relaxed it to zero stress. Plain r²SCAN then relaxed its atoms once more. Each site is a random hollow of a cell. The film only relaxes about the defect, and isn't melted or annealed with it, so an impurity that was there during growth may be bonded otherwise. The search can move the defect by a bond or more, and to another place at each charge. Our plane-wave PAW DFT code relaxed each charge at fixed volume and spin, first in r²SCAN (500 eV) from distorted starts and from the neighbouring charges' structures, and then in HSE06 (450 eV) from the best of those, at Γ. Spin–orbit coupling and zero-point motion are left out. Charged cells have Kumagai and Oba's correction, and vertical levels that of Gake et al., both in our own code, with the film's dielectric constants from perturbation theory in r²SCAN, at Γ in one to three of its cells.", "known_error": "In our tests, mostly on vacancies, H and main-group guests in oxides and nitrides, a site's thermodynamic level in HSE06 moved by 0.05 eV in VASP at the same structures (root mean square), by 0.2 in a cell four times as large, and by 0.2 with 60% more starts, which moved a mean of six sites by 0.1. Most hardly moved, and a few by 1 eV or more. Those starts moved HSE06's vertical levels by 0.4 eV, and formation energies in both HSE06 and r²SCAN by 0.2, apart from two sites in Si₃N₄. Where we compared them, HSE06's gaps of such cells lay from about 1.5 eV under measured ones (SiO₂ and AlN) to about 1 over (Nb₂O₅), so whether a level near an edge is in a real film's gap isn't settled.", "check_against_measurements": "In HSE06, eleven vertical levels in amorphous oxides were 0.9 eV from measured absorption, photoemission and detrapping energies (root mean square), which misses our bar of 0.6, though an absorption also has the attraction that these leave out. The error in a change was 1.2 eV, against 2.1 for predicting none. HSE06's thermodynamic levels in two silicate glasses failed against redox potentials in melts: under 80% of pairs were in order, and changes were worse than predicting none. A melt compensates each charge and these cells don't, and the errors follow the defect's charge, by about 1 eV for each unit.", "definitions": "A level is the Fermi level at which two relaxed charges are equal in energy, whatever barrier lies between them. A vertical level keeps the atoms of its first charge, and has no attraction between electron and hole. Each method's edges are its own highest filled and lowest empty levels of the same cell with nothing added. They can be tail states, and they and the film's own traps can lie on the miscoordinated atoms that a fast quench leaves. U is the level at which a charge gains an electron less that at which it loses one. It is given only at sites where every carrier is on or beside the defect, so its mean needn't be the difference of the mean levels. A carrier counts as spread if under about half of it lies in a sphere of 15 atoms' volume. So small a cell can't hold a shallow, hydrogen-like state. A state with no unpaired electron is spin-restricted. Each method has its own state of each charge, which is the lowest that it found, except that one with a spread carrier has to be 0.7 eV lower to count, and one with a carrier trapped elsewhere 0.5 eV. Charges that weren't tried can be lower, as the film itself can trap further carriers. A bond is any contact within 0.45 Å of the covalent radii's sum that no third atom bridges at over 80°. Formation energies have the Fermi level at the method's own valence edge, and exchange atoms with H₂ molecules. They leave out what the glass itself gained, where undoing the defect shows a gain. An atom's spin or share is that in its Voronoi cell.", "charges_tried": ["+1", "0", "−1"], "site": "5 of 12", "place_angstrom": [9.41, 10.95, 2.15], "the_host_cells_atoms_by_number_of_bonds_in_r2scan": {"Hf": {"5": 1, "6": 17, "7": 16, "8": 1, "9": 1}, "O": {"2": 2, "3": 48, "4": 22}}, "structure_before_relaxing_made_from_the_r2scan_host": {"lattice_angstrom": [[11.121, 0.202, -0.323], [0.203, 11.042, -0.149], [-0.323, -0.149, 10.817]], "positions_angstrom": {"Hf1": [4.98, 5.27, 3.17], "Hf2": [10.66, 5.91, 9.07], "Hf3": [10.78, 9.32, 4.62], "Hf4": [8.72, 0.39, 9.89], "Hf5": [2.32, 7.56, 9.04], "Hf6": [1.1, 0.61, 3.82], "Hf7": [5.89, 2.84, 9.09], "Hf8": [9.4, 3.11, 7.99], "Hf9": [2.0, 3.44, 8.98], "Hf10": [10.93, 4.09, 4.29], "Hf11": [3.6, 10.79, 1.56], "Hf12": [7.27, 9.58, 3.83], "Hf13": [7.41, 6.51, 8.43], "Hf14": [3.95, 2.83, 0.96], "Hf15": [3.06, 3.45, 5.33], "Hf16": [5.07, 8.08, 0.46], "Hf17": [4.77, 7.04, 6.09], "Hf18": [9.9, 5.91, 1.85], "Hf19": [1.32, 6.04, 6.31], "Hf20": [1.15, 1.34, 0.29], "Hf21": [9.69, 2.65, 1.61], "Hf22": [2.74, 8.35, 3.7], "Hf23": [10.43, 8.99, 8.41], "Hf24": [6.66, 0.23, 1.15], "Hf25": [2.11, 5.66, 0.87], "Hf26": [8.87, 1.4, 5.24], "Hf27": [3.83, 10.67, 5.91], "Hf28": [0.79, 0.04, 7.75], "Hf29": [7.2, 9.42, 6.94], "Hf30": [5.41, 1.33, 4.02], "Hf31": [8.52, 8.48, 0.38], "Hf32": [6.93, 5.32, 0.62], "Hf33": [4.43, 10.72, 9.2], "Hf34": [6.43, 3.91, 5.71], "Hf35": [0.59, 8.79, 1.26], "Hf36": [8.18, 6.65, 5.09], "O37": [8.67, 4.35, 1.07], "O38": [10.14, 7.97, 1.64], "O39": [5.57, 1.1, 10.1], "O40": [9.6, 5.77, 3.84], "O41": [1.12, 7.64, 5.08], "O42": [0.56, 7.69, 10.29], "O43": [5.56, 6.47, 1.66], "O44": [5.19, 10.17, 0.38], "O45": [9.01, 8.42, 4.2], "O46": [1.25, 2.38, 4.8], "O47": [3.94, 3.25, 9.78], "O48": [5.96, 7.8, 7.59], "O49": [0.91, 9.47, 3.23], "O50": [6.46, 4.76, 9.46], "O51": [1.7, 5.43, 9.55], "O52": [2.92, 0.15, 7.9], "O53": [0.31, 6.98, 7.92], "O54": [10.58, -0.02, 9.11], "O55": [3.12, 10.57, 3.61], "O56": [3.07, 6.75, 7.3], "O57": [9.07, 7.45, 9.44], "O58": [3.5, 6.95, 0.02], "O59": [9.49, 2.67, 3.74], "O60": [3.82, 1.52, 5.39], "O61": [0.0, 3.83, 8.78], "O62": [4.81, 3.33, 3.99], "O63": [5.56, 10.47, 4.6], "O64": [1.73, 7.18, 2.15], "O65": [0.06, 5.55, 0.54], "O66": [4.97, 1.23, 2.02], "O67": [7.13, 9.21, 1.81], "O68": [4.55, 5.03, 5.66], "O69": [10.21, 1.58, 6.78], "O70": [8.44, 3.38, 6.28], "O71": [6.57, 8.01, 5.03], "O72": [6.51, 7.24, 10.26], "O73": [10.36, 2.31, -0.39], "O74": [5.53, 10.49, 7.42], "O75": [10.8, 5.14, 6.0], "O76": [7.87, 2.03, 8.84], "O77": [2.0, 3.34, 0.27], "O78": [7.16, 0.42, 3.14], "O79": [8.53, 7.67, 6.91], "O80": [7.39, 10.06, 10.35], "O81": [1.75, 4.89, 4.66], "O82": [3.7, 8.69, 5.56], "O83": [8.36, -1.0, 8.35], "O84": [6.99, 5.67, 6.59], "O85": [2.42, 1.56, 2.18], "O86": [3.38, 4.58, 2.01], "O87": [4.05, 6.82, 4.01], "O88": [1.18, 1.61, 9.02], "O89": [6.84, 5.29, 4.09], "O90": [5.77, 3.83, 1.31], "O91": [3.92, 8.78, 2.04], "O92": [2.39, 3.99, 7.09], "O93": [8.87, 5.04, 8.53], "O94": [8.27, 1.39, 0.86], "O95": [10.12, 9.84, -0.04], "O96": [8.08, 10.58, 5.48], "O97": [11.11, 1.24, 1.8], "O98": [1.44, 9.28, 8.47], "O99": [1.82, 10.35, 0.72], "O100": [5.49, 3.0, 7.24], "O101": [10.67, 9.74, 6.53], "O102": [1.69, 10.79, 5.66], "O103": [6.91, 2.06, 5.01], "O104": [10.45, 11.26, 4.11], "O105": [3.31, 0.96, -0.1], "O106": [8.13, 6.72, 1.45], "O107": [3.96, 8.71, 9.39], "O108": [11.02, 4.19, 2.27], "H109": [9.41, 10.95, 2.15]}}, "gap_in_hse06_ev": 5.72, "gap_in_r2scan_ev": 4.56, "levels": [{"charges": "+1/0", "above_valence_edge_in_hse06_ev": 4.99, "below_conduction_edge_in_hse06_ev": 0.73, "above_valence_edge_in_r2scan_ev": 4.12, "notes_on_hse06": ["Here a carrier lies mainly on the film's atoms beyond the defect's first neighbours at charge 0, in a trap that the film has anyway or that the defect made."]}, {"charges": "0/−1", "above_valence_edge_in_hse06_ev": 2.35, "below_conduction_edge_in_hse06_ev": 3.36, "above_valence_edge_in_r2scan_ev": 1.48, "notes_on_hse06": ["Here a carrier lies mainly on the film's atoms beyond the defect's first neighbours at charge 0, in a trap that the film has anyway or that the defect made."]}, {"charges": "+1/−1", "above_valence_edge_in_hse06_ev": 3.67, "below_conduction_edge_in_hse06_ev": 2.04, "above_valence_edge_in_r2scan_ev": 2.8}], "vertical_levels": [{"from_charge": "−1", "to_charge": "0", "above_valence_edge_in_hse06_ev": 0.16, "below_conduction_edge_in_hse06_ev": 5.55}], "states_in_hse06": [{"charge": "+1", "unpaired_electrons": 0, "carriers": "on or beside the defect", "lowest_of_the_charges_tried_at_fermi_levels": "below 3.67 eV", "formation_energy_in_hse06_ev": -3.21, "formation_energy_in_r2scan_ev": -2.37, "correction_included_in_hse06_ev": 0.09, "bonds_of_the_added_H": "O at 0.98 Å", "unpaired_electrons_tried_in_either_method": [0], "starts": {"HSE06": 1, "r²SCAN": 16}, "largest_force_ev_per_angstrom": 0.04, "relaxed_positions_of_atoms_that_moved_over_0.15_angstrom": {"Hf7": [5.93, 2.9, 9.22], "Hf14": [4.04, 2.79, 0.79], "Hf23": [10.39, 8.92, 8.23], "O47": [3.89, 3.16, 9.61], "O85": [2.24, 1.45, 2.19], "O86": [3.56, 4.52, 1.92], "O90": [5.92, 3.65, 0.72], "O95": [10.08, 10.03, 0.35], "O97": [10.97, 1.02, 1.86], "O100": [5.61, 3.07, 7.33], "H109": [10.6, 11.3, 1.49]}}, {"charge": "0", "unpaired_electrons": 1, "carriers": "some trapped elsewhere in the film", "formation_energy_in_hse06_ev": 1.78, "formation_energy_in_r2scan_ev": 1.75, "bonds_of_the_added_H": "O at 0.98 Å", "atoms_with_most_spin": [{"atom": "Hf15", "spin": 0.37, "from_the_added_atom_angstrom": 6.1, "bonds": "O at 2.04, O at 2.10, O at 2.12, O at 2.20, O at 2.21, O at 2.31 Å"}, {"atom": "Hf1", "spin": 0.26, "from_the_added_atom_angstrom": 7.7, "bonds": "O at 1.97, O at 2.07, O at 2.10, O at 2.10, O at 2.13, O at 2.38 Å"}], "other_minima": [{"uncorrected_energy_over_this_in_hse06_ev": 0.66, "unpaired_electrons": 1, "carriers": "on or beside the defect"}, {"uncorrected_energy_over_this_in_hse06_ev": 0.76, "unpaired_electrons": 1, "carriers": "on or beside the defect"}], "unpaired_electrons_tried_in_either_method": [1], "starts": {"HSE06": 3, "r²SCAN": 16}, "largest_force_ev_per_angstrom": 0.039, "relaxed_positions_of_atoms_that_moved_over_0.15_angstrom": {"Hf1": [4.9, 5.29, 3.33], "Hf7": [5.96, 2.91, 9.24], "Hf14": [4.04, 2.77, 0.75], "Hf15": [3.08, 3.55, 5.17], "Hf23": [10.38, 8.93, 8.23], "O47": [3.89, 3.15, 9.56], "O50": [6.5, 4.89, 9.4], "O62": [5.08, 3.35, 4.03], "O70": [8.52, 3.43, 6.15], "O81": [1.6, 4.93, 4.6], "O85": [2.24, 1.46, 2.16], "O86": [3.57, 4.48, 1.88], "O90": [5.93, 3.62, 0.68], "O92": [2.32, 4.09, 6.99], "O95": [10.09, 10.03, 0.34], "O97": [10.97, 1.03, 1.86], "O100": [5.65, 3.1, 7.35], "O103": [6.9, 1.96, 5.19], "H109": [10.61, 11.3, 1.49]}}, {"charge": "−1", "unpaired_electrons": 0, "lowest_of_the_charges_tried_at_fermi_levels": "above 3.67 eV", "formation_energy_in_hse06_ev": 4.13, "formation_energy_in_r2scan_ev": 3.23, "correction_included_in_hse06_ev": 0.08, "bonds_of_the_added_H": "Hf at 1.99, Hf at 2.03 Å", "unpaired_electrons_tried_in_either_method": [0], "starts": {"HSE06": 1, "r²SCAN": 16}, "largest_force_ev_per_angstrom": 0.04, "relaxed_positions_of_atoms_that_moved_over_0.15_angstrom": {"Hf3": [10.55, 9.45, 4.29], "Hf12": [7.42, 9.45, 3.72], "Hf19": [1.07, 6.39, 6.19], "Hf23": [10.19, 8.97, 8.04], "Hf29": [7.02, 9.43, 6.74], "Hf36": [8.35, 6.47, 5.17], "O40": [9.4, 5.56, 3.63], "O41": [1.0, 7.8, 4.87], "O42": [0.67, 7.57, 10.38], "O45": [9.01, 8.12, 4.24], "O49": [0.94, 9.59, 3.13], "O54": [10.39, -0.17, 8.91], "O56": [2.89, 6.75, 7.18], "O61": [0.03, 3.9, 8.52], "O63": [5.72, 10.45, 4.87], "O67": [7.0, 9.11, 1.73], "O75": [10.39, 5.64, 5.77], "O78": [7.02, 0.33, 3.11], "O81": [1.62, 4.92, 4.97], "O83": [8.16, -0.97, 8.22], "O88": [1.07, 1.56, 9.11], "O92": [2.65, 3.43, 7.2], "O95": [10.09, 9.94, 0.09], "O96": [8.3, 10.48, 5.31], "O101": [10.67, 9.68, 6.28], "O104": [10.61, 11.46, 4.15], "H109": [9.16, 9.94, 2.9]}}]}